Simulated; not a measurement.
{"formula": "Mg6In5Sn", "space_group": "Cmmm", "property": "orbital make-up of the electronic states", "method": {"name": "r²SCAN, with Löwdin's projections of the states", "program": "our DFT code", "known_error": "In our tests on 61 crystals, our DFT code and VASP agreed within 0.05 eV on a centre and 1 point on a share nine times in ten, but another choice of orbitals often changes a share by 10 to 60% of itself, and typically moves a centre by 0.1 eV, or by 0.3 for an early metal's d and 0.7 for a metal's p."}, "notes": ["Our DFT code projects the states on free atoms' orbitals, made orthogonal by Löwdin's method, and our own script averages over energy, so counts and shares are approximate.", "A shell's centre is the mean energy of the middle 80% of its filled states, over all its element's atoms, and its marks are the means around their 10% and 90% points. Its count includes its share of the bonds, so a formally empty shell has one too.", "Energies are from the Fermi level, and states are counted down to −17 eV. A shell may have gaps between its marks, so its centre is a mean and needn't be a level. Weight in a distant band can pull a mark far out, and the centre too.", "Densities of states are of both spins, and are converged to about 5%, except beside narrow peaks and in dips. Those at the Fermi level are averaged over about 0.1 eV, so beside a steep edge they take in its tail.", "The rest of the states lies in shells that aren't named, such as most elements' outer s, or in no orbital, as between the atoms. Most metals' empty p shells aren't projected on, so their neighbours' counts and shares take in part of that weight.", "These states are calculated without spin–orbit coupling, which would split In 5p and Sn 5p."], "values": {"filled_shells": {"In 5s": {"electrons_per_atom": 1.5, "centre_eV": -5.43, "lower_mark_eV": -8.5, "upper_mark_eV": -1.4}, "In 5p": {"electrons_per_atom": 2.8, "centre_eV": -3.05, "lower_mark_eV": -7.0, "upper_mark_eV": -0.6}, "Sn 5s": {"electrons_per_atom": 1.7, "centre_eV": -7.2, "lower_mark_eV": -9.5, "upper_mark_eV": -2.2}, "Sn 5p": {"electrons_per_atom": 3.3, "centre_eV": -3.05, "lower_mark_eV": -6.3, "upper_mark_eV": -0.8}}, "states_at_the_fermi_level_per_eV_per_atom": 0.33, "mean_states_per_eV_per_atom_in_ranges_from_the_fermi_level": {"−1.5 to 0 eV": 0.36, "−0.3 to 0 eV": 0.36, "0 to 0.3 eV": 0.35, "0 to 1.5 eV": 0.39}, "shares_at_the_fermi_level_percent": {"In 5p": 49, "In 5s": 11, "Sn 5p": 9, "Sn 5s": 2, "the rest": 30}, "states_at_the_fermi_level_per_eV_per_atom_of_its_element": {"In 5s": 0.083, "In 5p": 0.38, "Sn 5s": 0.072, "Sn 5p": 0.36}}, "structure": {"cell": {"a": 4.568, "b": 13.708, "c": 8.746}, "sites": [["Mg", "4k", 0, 0, 0.25], ["Mg", "8n", 0, 0.3335, 0.2485], ["In", "2b", 0.5, 0, 0], ["In", "4i", 0, 0.1661, 0], ["In", "4j", 0, 0.1691, 0.5], ["Sn", "2c", 0.5, 0, 0.5]], "relaxed_in": "r²SCAN", "starting_structure": "a calculated one from the Alexandria database"}, "ground_state": {"method": "r²SCAN", "program": "our DFT code", "energy_above_hull_meV_per_atom": 31, "magnetic_order": "none"}, "notes_on_the_results": {"notes": ["Within 1.5 eV of the Fermi level the density of states, per eV and atom and averaged over about 0.1 eV, is highest (0.45) at the upper end of that range. Within 1.5 eV of the Fermi level it is lowest (0.33) at the Fermi level.", "The remaining notes are on the crystal's structure and ground state.", "The crystal's relaxation began in space group C2/m with 12 atoms in the primitive cell, and ended within 0.03 Å of the higher symmetry of space group Cmmm."]}, "run_times": {"this_property": ["Our DFT code, r²SCAN single point with density of states (12 atoms, 256 k-points, 1,800-point k-mesh for the density of states): 58 s on 16 vCPUs (AMD EPYC)."]}}